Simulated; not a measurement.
{"molecule": "TeMe(SiH3)", "what": "The cross section and rate for the ionisation of methyl(silyl)tellurium by electrons, with its polarisability, in the gas", "formula": "CH6SiTe", "ligands": {"Me": "methyl", "SiH3": "silyl"}, "about": "Each species is calculated as one molecule in vacuum, in its lowest form found. Molecules are chosen to fill series, and some have never been made.", "series": ["The ions of MMe(SiH3), in the gas", "The ions of Te(SiH3)X, in the gas", "The ions of TeMeX, in the gas", "The ions of TeMe₂₋ₙ(SiH3)ₙ, in the gas"], "method": {"structure": "The lowest form found of the neutral, a singlet, from starts that the learned potential OrbMol-v2 proposed. It was relaxed in ωB97X-D3(BJ), in PySCF.", "cross_section": "The binary-encounter-Bethe (BEB) model of Kim and Rudd (Phys. Rev. A 50, 3954), a formula with no fitted constant, on the binding and kinetic energies of Hartree–Fock orbitals from PySCF 2.15.1. Those are in def2-TZVP. The level with the largest share (94%) of the orbital that ωB97X-D3(BJ)'s ion lacks is moved to ωB97M-V's vertical ionisation energy, as is any that lies above that, and the others keep Hartree–Fock's energies, which are often too deep. The rates depend strongly on those levels, so they're rougher than the peak. It's the total over all the ions that a collision gives, but leaves out excitation followed by autoionisation. Orbitals of like energies are listed together. Atoms beyond Ne have that basis uncontracted, and SBKJC core potentials, after Huo and Kim (Chem. Phys. Lett. 319, 576). Ionisation from those cores is left out.", "on_G₀W₀'s_levels": "The same sum, on ωB97X-D3(BJ)'s orbitals in that basis, with their binding energies from PySCF's G₀W₀ (density-fitted, by analytic continuation), and with no level moved. Each estimates a band of the photoelectron spectrum, without spin–orbit coupling, though beyond about 20 eV a real band often breaks up into satellites. Levels that DFT puts deeper than 40 eV only keep DFT's energies, and are marked so. A level's make-up is Löwdin's, in the free atoms' orbitals.", "dipole_and_polarisability": "ωB97M-V without its VV10 term, in PySCF, with all electrons in x2c-TZVPPall and diffuse functions. The polarisability is the electronic part alone, from the dipole in small static fields."}, "checks_against_measurements": ["On 13 measured peak cross sections of main-group molecules (etchants, CO2 and halides of Si, Ga, Ge and Sn), BEB on Hartree–Fock's levels is off by a mean of 1.54 Å² (20.6%), and it misses the limits that were set beforehand (20% in values, 50% in their differences, and 85% of those with the right sign). Its mean signed error is -9.8%, and its largest is 3.71 Å². Its differences between related molecules are 38% off, and 10 of the 11 that are clearly not zero have the right sign. On those 13, BEB on G₀W₀'s levels is off by 22.7%, and misses the limits too. On 7 more (alcohols, oxides of nitrogen and C2H2), which are too few to judge, the two are off by 12.5% and 20.6%, or 16.1% and 19.5% with a rough value for SiMe4.", "The rates, and the cross sections away from the peak, aren't checked.", "On 240 measured photoelectron bands up to 20 eV, of 50 small closed-shell molecules with no metal (matched in order), G₀W₀ is off by a mean of 0.24 eV (1.6%) and at most 1.0 eV, which passes the limit of 3% that was set beforehand. On 58 measured first bands of closed shells, many with heavy atoms, G₀W₀ is off by a mean of 0.15 eV (1.3%) and at most 0.5 eV, which passes the limit of 3% that was set beforehand. Radicals' aren't checked.", "On 16 measured polarisabilities (of hydrides, halides, three metallocenes and OsO4), ωB97M-V is off by a mean of 0.31 Å³ (3.6%), which passes the limit of 6% that was set beforehand, as do its trends. It had no case like this one, so this counts as unchecked."], "vertical_ionisation_energy_eV": {"ωB97M-V": 8.16, "PBE0-D3(BJ)": 8.12, "r²SCAN-D4": 8.1, "B2GP-PLYP-D3(BJ)": 8.14, "CCSD(T)": 8.22}, "Hartree–Fock_orbitals_[binding_eV,kinetic_eV,electrons]": [[8.2, 12.3, 2, "moved to the ionisation energy"], [10.3, 14.1, 2], [11.7, 20.6, 2], [13.5, 14.5, 4], [15.9, 25.3, 4], [18.8, 11.2, 2], [21.7, 12.3, 2], [26.4, 29.0, 2], [306.1, 436.0, 2]], "BEB_cross_section_Å²": {"10 eV": 0.66, "12 eV": 1.66, "15 eV": 3.53, "20 eV": 6.6, "30 eV": 10.5, "50 eV": 12.7, "70 eV": 12.7, "100 eV": 11.7, "200 eV": 8.57, "500 eV": 4.74, "1000 eV": 2.8}, "its_peak": {"eV": 58, "Å²": 12.8}, "BEB_rate_coefficient_for_Maxwellian_electrons_m³_per_s": {"kT = 2 eV": {"value": 8.6e-16, "with_the_methods'_highest_and_lowest_ionisation_energies": [8.3e-16, 8.9e-16]}, "kT = 3 eV": {"value": 5.2e-15, "with_the_methods'_highest_and_lowest_ionisation_energies": [5.1e-15, 5.3e-15]}, "kT = 5 eV": {"value": 2.6e-14, "with_the_methods'_highest_and_lowest_ionisation_energies": [2.6e-14, 2.7e-14]}, "kT = 10 eV": {"value": 1.1e-13, "with_the_methods'_highest_and_lowest_ionisation_energies": [1.1e-13, 1.1e-13]}}, "on_G₀W₀'s_levels": {"G₀W₀_levels_[binding_eV,kinetic_eV,electrons,make-up]": [[8.1, 12.8, 2, "91% Te 5p"], [10.2, 14.5, 2, "58% Te 5p"], [11.3, 21.1, 2, "37% C 2p, 32% Te 5p"], [12.8, 14.7, 4, "53% H 1s, 37% Si 3p"], [14.8, 25.4, 4, "57% C 2p, 36% H 1s"], [17.2, 11.1, 2, "35% H 1s, 32% Si 3s"], [19.3, 14.7, 2, "41% Te 5s"], [23.1, 27.5, 2, "44% C 2s, 31% H 1s"], [280.1, 435.5, 2, "99% C 1s", "DFT's"]], "BEB_cross_section_Å²": {"10 eV": 0.676, "12 eV": 1.77, "15 eV": 3.86, "20 eV": 7.3, "30 eV": 11.5, "50 eV": 13.8, "70 eV": 13.6, "100 eV": 12.5, "200 eV": 9.15, "500 eV": 5.04, "1000 eV": 2.97}, "its_peak": {"eV": 56, "Å²": 13.9}, "BEB_rate_coefficient_for_Maxwellian_electrons_m³_per_s": {"kT = 2 eV": 9.2e-16, "kT = 3 eV": 5.6e-15, "kT = 5 eV": 2.9e-14, "kT = 10 eV": 1.2e-13}, "agreement": "Its first level, at 8.12 eV, is 1% below ωB97M-V's vertical ionisation energy without its spin–orbit shift. Its peak is 8% above that on Hartree–Fock's levels, and its rate at kT = 3 eV is 9% above theirs."}, "in_ωB97M-V": {"dipole_moment_D": 1.1, "mean_polarisability_Å³": 12.7}, "atoms_in_ωB97X-D3(BJ)_Å": "Te 0.000 0.000 0.000; C -0.397 1.074 -1.808; H -1.329 1.626 -1.712; H -0.488 0.338 -2.605; H 0.429 1.748 -2.025; Si 0.110 2.047 1.357; H -1.166 2.798 1.285; H 1.200 2.935 0.884; H 0.371 1.635 2.756", "run_times": ["ωB97X-D3(BJ) relaxations of a neutral species, with its vibrations, and its single points in four functionals and with spin–orbit coupling, and its ions at that structure, its Hartree–Fock orbitals and its dipole in small fields, in PySCF (9 atoms): 424 s on 4 vCPUs (AMD EPYC).", "ωB97X-D3(BJ) single points of a neutral and its cation, with the neutral's Hartree–Fock orbitals and G0W0 levels, in PySCF (9 atoms): 47 s on 4 vCPUs (Intel Xeon)."]}